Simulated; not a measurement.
{"formula": "EuS", "space_group": "Fm-3m", "property": "relaxed structure and ground state", "method": {"name": "B3LYP", "program": "our DFT code", "in_general": "The crystal is relaxed with density functional theory in our DFT code, a plane-wave PAW code, using B3LYP, a hybrid functional that was fitted to molecules, with a fifth of exact exchange, with spin. DFT starts from a learned potential's guess (PET-MAD or PET-OMat) where that lies near the starting structure, and from the starting structure too where the guess goes far. A few collinear magnetic orders are tried wherever a moment survives, and the relaxation keeps the starting symmetry unless such an order lowers it. All this is at 0 K, for perfectly ordered crystals, without zero-point energy, spin–orbit coupling, a Hubbard U or long-range dispersion forces. Here r²SCAN relaxes each crystal first and searches its magnetic orders. B3LYP then relaxes it again on a coarser k-mesh, and its energy is corrected to the usual mesh by the change that r²SCAN shows between the two. In HSE06, where we tested it, that leaves an error of about 2 meV per atom in an insulator, and up to 20 in a metal. Where both functionals give a crystal no moments and a gap of over 0.15 eV, and r²SCAN shows that the coarser mesh displaces its structure, that is corrected in the same way.", "caveats": ["With divalent europium a hybrid's gap can depend on the code. In HSE06, on the same structures of 18 such crystals, VASP's gap was 6 to about 75% narrower than that of our DFT code, with a median of 13%. The difference was mostly about 0.2 eV, so it matters most in narrow gaps. Our DFT code is probably nearer to HSE06's own result, since its all-electron and PAW gaps agreed within 3% in three such crystals, though no independent code has confirmed that."]}, "notes": ["Eu's 4f electrons are in the valence. Functionals often place such levels poorly, and we haven't tested B3LYP on them."], "caution": "Some of these results are doubtful; see the notes after them.", "structure": {"cell": {"a": 6.05}, "sites": [["Eu", "4a", 0, 0, 0], ["S", "4b", 0.5, 0.5, 0.5]], "relaxed_in": "B3LYP", "starting_structure": "a measured one from the Crystallography Open Database", "before_relaxation": {"space_group": "Fm-3m", "cell": {"a": 5.969}, "sites": [["Eu", "4a", 0, 0, 0], ["S", "4b", 0.5, 0.5, 0.5]]}}, "values": {"volume_Å3_per_atom": 27.69, "density_g_per_cm3": 5.52, "formation_energy_eV_per_atom": -2.414, "band_gap_eV": 1.29, "least_direct_gap_eV": 1.49, "magnetic_order": "ferromagnetic", "net_spin_moment_μB_per_formula_unit": 7.0, "largest_atomic_spin_moment_μB": 6.89}, "measured": ["Measured at an unlisted temperature: a = 5.969 Å (Nowacki, Zeitschrift für Kristallographie, 1938; COD 8104348). Cells that old were often given in kX units, and so may be 0.2% too short. The relaxed volume is 4.1% larger."], "notes_on_the_results": {"notes": ["Relaxed EuS: space group Fm-3m, 2 atoms in the primitive cell, 27.69 Å³ per atom, 5.52 g/cm³", "Neighbours: Eu has 6 S at 3.03 Å [EuS₆ octahedron]. S has 6 Eu at 3.03 Å.", "Formation energy: −2.414 eV per atom, from distorted bcc Eu (space group Cmme, antiferromagnetic in the lowest state that our search found in B3LYP) and orthorhombic S₈ (space group Fddd).", "Magnetism: ferromagnetic, with a net moment of 7.00 μB per formula unit (μ₀M = 1.473 T). The pairs that S bridges at over 140° are Eu–S–Eu at 6.05 Å (180°). The moments within atomic spheres, whose radii are about 0.4 of each atom's shortest bond and so grow with it, are Eu 6.89, S −0.04 μB. r²SCAN's lowest order has no gap, so the orders were also searched in r²SCAN with a U, and its best with opposed spins was then relaxed in B3LYP too. In B3LYP that lies 3.4 meV per Eu above parallel spins. In r²SCAN itself, the best order with opposed spins lies 27 meV per Eu above parallel spins.", "B3LYP began from r²SCAN's result, and ran on a coarser k-mesh. r²SCAN makes this crystal a metal, unlike B3LYP, so it can't correct the energy for that mesh, which may leave it off by a few meV per atom.", "r²SCAN had relaxed the crystal to 25.33 Å³ per atom.", "Band gap (B3LYP): 1.29 eV, indirect, from Γ to X. Both edges belong to the majority spin. The least direct gap within one spin is 1.49 eV, at X. On this structure r²SCAN has no gap."]}, "run_times": {"this_calculation": ["Our DFT code, r²SCAN single point, 12 runs (spin-polarised): from 5 s (2 atoms, 1,024 k-points) to 64 s (8 atoms, 432 k-points, light settings) on 4 vCPUs, summing to 4.7 min.", "Our DFT code, r²SCAN single point, 2 runs (spin-polarised): 26 s (4 atoms, 2,048 k-points) and 39 s (8 atoms, 1,024 k-points) on 16 vCPUs (Intel Xeon).", "Our DFT code, r²SCAN relaxation, 2 runs (2 atoms, spin-polarised): 59 s (12×12×12 k-mesh, 5 steps) and 78 s (16×16×16 k-mesh, 4 steps) on 4 vCPUs (Intel Xeon).", "Our DFT code, r²SCAN relaxation (4 atoms, 2,048 k-points, spin-polarised, 4 steps): 58 s on 16 vCPUs (Intel Xeon).", "Our DFT code, r²SCAN+U single point, 14 runs (spin-polarised): from 2 s (2 atoms, 5×5×5 k-mesh, light settings) to 25 s (8 atoms, 128 k-points, light settings) on 4 vCPUs (Intel Xeon), summing to 2.3 min.", "Our DFT code, r²SCAN+U search for the lowest filling of the orbitals, 2 runs (2 atoms, 4×4×4 k-mesh, spin-polarised, light settings): 2 to 13 s each on 4 vCPUs (Intel Xeon).", "Our DFT code, B3LYP single point, 7 runs (spin-polarised): from 36 s (2 atoms, 7×7×7 k-mesh) to 12 min (4 atoms, 512 k-points) on 16 vCPUs (Intel Xeon), summing to 39 min.", "Our DFT code, PBEsol+U single point, 4 runs (spin-polarised): from 1 s (2 atoms, 4×4×4 k-mesh) to 3 s (4 atoms, 32 k-points) on 4 vCPUs (Intel Xeon), summing to 7 s.", "Our DFT code, PBEsol+U search for the lowest filling of the orbitals (2 atoms, 4×4×4 k-mesh, spin-polarised, light settings): 2 s on 4 vCPUs (Intel Xeon).", "Our DFT code, B3LYP relaxation, 3 runs (spin-polarised, 5 steps): from 3.9 min (2 atoms, 1,024 k-points) to 23 min (4 atoms, 512 k-points) on 16 vCPUs (Intel Xeon), summing to 36 min.", "Our DFT code, r²SCAN single point with band energies, 4 runs (2 atoms, 16×16×16 k-mesh, spin-polarised): from 14 s (bands at 132 k-points) to 18 s (bands at 3 k-points) on 4 vCPUs (Intel Xeon), summing to 67 s.", "Our DFT code, B3LYP single point with band energies (2 atoms, 7×7×7 k-mesh, bands at 4 k-points, spin-polarised): 64 s on 16 vCPUs (Intel Xeon).", "Together these used 22 vCPU-hours."]}}